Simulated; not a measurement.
{"formula": "InNbO4", "space_group": "C2/m", "property": "point defect", "of": {"defect": "O vacancy", "site": ["O", "4i", 0.1312, 0, 0.9877]}, "method": {"name": "r²SCAN supercell at one k-point, searched from several starting structures in PBEsol, relaxed in VASP, given its energies by single points in our DFT code, corrected for its size, and set against HSE06's band edges", "program": "VASP 6.6.1 for the supercells' structures, with our DFT code for their energies, our DFT code for the band edges and the permittivity, our DFT code for the search for higher spins, and pydefect 0.10.1 for the correction", "known_error": "Seven anion vacancies' levels were 0.6 eV from measured ones on average; formation energies were 0.5 eV off for Schottky and Frenkel pairs, nearly all in halides, and a like calculation of neutral oxygen vacancies was 0.8 eV off. All those tests but the oxygen vacancies' had VASP's energies for the supercells, and not our DFT code's. For those energies the cells weren't relaxed again in our DFT code, which would usually change the energies only slightly. A capture's relaxation and emission peak are more sensitive to that."}, "notes": ["The remaining notes are on the crystal's structure and ground state.", "In a wide-gap oxide of Ti, V, Nb, Ta, Mo or W, the gap in r²SCAN is typically 0 to 15% below the measured edge of absorption, by our tests."], "caution": "The crystal's structure or ground state is in some doubt; see the notes after the results.", "structure": {"cell": {"a": 13.252, "b": 3.89, "c": 6.967, "beta": 107.35}, "sites": [["In", "4i", 0.1942, 0, 0.2986], ["Nb", "4i", 0.0985, 0, 0.7177], ["O", "4i", 0.0502, 0, 0.3695], ["O", "4i", 0.1312, 0, 0.9877], ["O", "4i", 0.2468, 0, 0.6472], ["O", "4i", 0.3731, 0, 0.3051]], "relaxed_in": "r²SCAN", "starting_structure": "a calculated one from the Open Quantum Materials Database"}, "values": {"host_band_gap_eV": 5.05, "stable_charges": [2, 0, -1, -2], "transition_levels": [{"charges": "+2/0", "above_valence_band_eV": 2.87, "below_conduction_band_eV": 2.18}, {"charges": "0/-1", "above_valence_band_eV": 4.04, "below_conduction_band_eV": 1.01}, {"charges": "-1/-2", "above_valence_band_eV": 4.54, "below_conduction_band_eV": 0.51}], "formation_energy_with_fermi_level_at_valence_band_top_eV": {"+2": -4.51, "+1": -1.3, "0": 1.24, "-1": 5.28, "-2": 9.82}, "formation_energy_with_fermi_level_in_mid_gap_eV": 0.54, "growth_for_these_energies": {"favours_the_defect": "most", "chemical_potentials_from_elements_at_0_K_eV": {"O": -3.12}, "in_equilibrium_with": ["elemental In", "solid Nb₂O₅ from the Materials Project"]}, "opposite_growth": {"chemical_potentials_from_elements_at_0_K_eV": {"O": -1.1}, "in_equilibrium_with": ["O₂ gas at 1000 K and 1 bar"], "adds_to_formation_energy_eV": 2.02}, "unpaired_electrons": {"+2": 0, "0": 0, "-1": 1, "-2": 2}, "capture_of_a_carrier": {"charge_before": 0, "captures": "hole", "zero_phonon_line_eV": 2.54, "relaxation_energy_eV": 1.3, "mean_phonon_energy_meV": 40, "huang_rhys_factor": 32.3, "classical_barrier_to_nonradiative_capture_eV": 0.3, "emission_peak_if_radiative_eV": 1.24, "emission_width_at_300_K_eV": 0.67}}, "ground_state": {"method": "r²SCAN", "program": "our DFT code", "energy_above_hull_meV_per_atom": 45, "magnetic_order": "none"}, "notes_on_the_results": {"notes": ["Charges from +2 to −2 were calculated, in a supercell of 72 atoms whose images lie 9.9 Å apart. There, at one mean-value k-point, away from Γ, VASP relaxed 14 defect structures with PBEsol, and then, with r²SCAN, the best at each charge that the defect held. A relaxation stops, often at its first step in the second functional, once it is predicted to gain under 4 meV more in the first or 8 meV in the second, and that gain is counted. One that runs out of steps may have up to 50 meV left. The size correction (after Kumagai and Oba) uses a static permittivity of 11 to 32 by axis. Of three sites it is on the one that is lowest at a charge of +2, by 0.13 and 0.38 eV in PBEsol. Its other charges were started only there, and on another site its levels may differ. Of the four sites that O has, only three were calculated.", "Aligned by the mean electrostatic potential, HSE06's valence-band top lies 0.71 eV below r²SCAN's, and its conduction-band bottom 0.40 eV above r²SCAN's, whose gap is 3.94 eV with the supercell's settings. Unless it is said below, a deep level stays put while those edges move, so its depth changes by that edge's shift.", "The formation energies and levels are from single points in our DFT code with r²SCAN, at the same k-point, on the structures that VASP relaxed: the perfect cell's and the defect's at charges of +2, +1, 0, −1 and −2. The elements' energies are our DFT code's too, as the chemical potentials are. The structures, the spins, the orbitals that decide which states count and the relaxation that follows a capture are VASP's. So are r²SCAN's own gap and band edges above, and the energy by which the perfect crystal traps a carrier, which therefore compares only roughly with the energies here.", "The level (+2/0) takes more than one electron at once (negative U), and there the charge +1 lies 0.33 eV higher.", "At a charge of +2, its nearest Nb (at first 1.80 Å away) moves about 0.45 Å outwards, and its nearest In (at first 2.08 Å away) moves about 0.2 Å outwards. At a charge of 0, its nearest Nb (at first 1.80 Å away) moves about 0.05 Å outwards, and its nearest In (at first 2.08 Å away) moves about 0.8 Å inwards. At a charge of −1, with one unpaired electron and 69% of the atoms' spin on one Nb, its nearest Nb (at first 1.80 Å away) moves by under 0.05 Å on average, and its nearest In (at first 2.08 Å away) moves about 0.8 Å inwards. At a charge of −2, with two unpaired electrons and 69% of the atoms' spin on one Nb, its nearest Nb (at first 1.80 Å away) moves by under 0.05 Å on average, and its nearest In (at first 2.08 Å away) moves about 0.9 Å inwards.", "Where a closed shell's last filled and first empty orbitals lay close in energy and were at least partly localised, our DFT code relaxed it in r²SCAN both without spin and as a triplet. For the charge of −2, where they lay 0.06 eV apart, the triplet was then relaxed in VASP too, and there it lies 0.39 eV lower than the closed shell, and so takes its place. No state with opposed spins and no net moment was sought.", "At a charge of 0 the defect can capture a hole from the valence-band top, which frees 2.54 eV. The atoms then move, by 7.0 amu^½ Å in mass-weighted distance, and give 1.30 eV to phonons, so the emission peaks at 1.24 eV. Of that relaxation, 0.37 eV is the correction for the cell's size, mostly for the ions' polarisation beyond it. The motion and its forces are only those within the cell. By the forces that set off that motion, the phonons' mean energy is 40 meV, and so the Huang–Rhys factor is 32. That makes the band 0.54 eV wide at half its height in the cold, and 0.67 eV at 300 K. The two states' parabolas cross 0.30 eV up, which is the classical barrier to capture without light. Any error in HSE06's gap passes into these energies. This capture is at the level (+1/0), 2.54 eV above the valence-band top and 2.51 eV below the conduction-band bottom. That isn't among the levels above, since the state at a charge of +1 misses being stable by 0.33 eV where it comes nearest. In that state, with one unpaired electron and 45% of the atoms' spin on one In, its nearest Nb (at first 1.80 Å away) moves about 0.25 Å outwards, and its nearest In (at first 2.08 Å away) moves about 0.2 Å inwards. Stiff modes rule the phonons' mean energy, so the Huang–Rhys factor is a lower bound. The hole is taken from its band's edge, though by this method it first traps itself in this crystal, by 0.64 eV, which would lower the zero-phonon line by as much. In our tests in GaN, this method's emission peaks were 0.15 to 0.9 eV too low.", "O₂ is taken as no richer than at 1000 K and 1 bar, and all else is at 0 K. With the Fermi level less than 2.25 eV above the valence-band top, or less than 0.14 eV below the conduction-band bottom, its energy is below zero, so it would form until it had pushed the Fermi level back.", "By this method, the last electron at a charge of −2 is bound hardly more deeply, if at all, than one that traps itself in the perfect crystal, which gains 0.53 eV with its self-interaction avoided. So it may belong or pass to the host, and that charge may not be stable. Each charge's spin was chosen at a k-point that splits degenerate levels, and in PBEsol unless another came close there or a triplet was run as above, so a higher one may be the true one. In such a compound of Nb, HSE06's gap may be too wide as well as too narrow, and the levels' depths err with it. The edges' error also passes into the formation energies of charged states, and of those with a shallow or localised carrier.", "The remaining notes are on the crystal's structure and ground state.", "The crystal lies 45 meV per atom above another structure of this formula, a measured one (COD 1524100) in space group P2/c."]}, "run_times": {"this_property": ["Our DFT code, r²SCAN single point (12 atoms, 72 k-points): 7 s on 4 vCPUs (Intel Xeon).", "Our DFT code, HSE06 single point with band energies (12 atoms, 36 k-points, bands at 5 k-points): 40 s on 16 vCPUs (Intel Xeon).", "Our DFT code, r²SCAN single point with band energies (12 atoms, 135 k-points, bands at 4 k-points): 13 s on 4 vCPUs (Intel Xeon).", "Our DFT code, r²SCAN DFPT Γ-point phonons, permittivity and Born charges with their ground state (12 atoms, 72 k-points, further k-points of its own for the field's response): 22 s on 16 vCPUs (AMD EPYC).", "pydefect, finite-size charge corrections, 20 runs: 2 to 4 s each on 4 vCPUs, summing to 47 s.", "Our DFT code, r²SCAN relaxation of a supercell's atoms, to compare its spins, 2 runs (71 atoms, 1 k-point): 1.9 min (4 steps) and 11 min (spin-polarised, 5 steps) on 4 vCPUs (Intel Xeon).", "Our DFT code, r²SCAN single point, 6 runs (1 k-point): from 18 s (72 atoms) to 1.9 min (71 atoms, spin-polarised, charged cell) on 4 vCPUs (Intel Xeon), summing to 6.7 min.", "Its runs, timed or not, include those on the perfect crystal, and any on an element, but not those behind its hull of competing phases."]}}